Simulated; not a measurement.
{"formula": "Ir2Zn5Ga", "space_group": "Immm", "property": "orbital make-up of the electronic states", "method": {"name": "r²SCAN, with Löwdin's projections of the states", "program": "our DFT code", "known_error": "In our tests on 61 crystals, our DFT code and VASP agreed within 0.05 eV on a centre and 1 point on a share nine times in ten, but another choice of orbitals often changes a share by 10 to 60% of itself, and typically moves a centre by 0.1 eV, or by 0.3 for an early metal's d and 0.7 for a metal's p."}, "notes": ["Our DFT code projects the states on free atoms' orbitals, made orthogonal by Löwdin's method, and our own script averages over energy, so counts and shares are approximate.", "A shell's centre is the mean energy of the middle 80% of its filled states, over all its element's atoms, and its marks are the means around their 10% and 90% points. Its count includes its share of the bonds, so a formally empty shell has one too.", "In our tests against measurement (in arXiv:1505.05245 and arXiv:2007.11150), r²SCAN put the d states of Zn and Cd 1.6 to 3.2 eV too high.", "Energies are from the Fermi level, and states are counted down to −12 eV, or −17 for Zn 3d, Ga 4s and Ga 4p. A shell may have gaps between its marks, so its centre is a mean and needn't be a level. Weight in a distant band can pull a mark far out, and the centre too.", "Densities of states are of both spins, and are converged to about 5%, except beside narrow peaks and in dips. Those at the Fermi level are averaged over about 0.1 eV, so beside a steep edge they take in its tail.", "These states are calculated without spin–orbit coupling, which would split Ir 5d."], "caution": "Some of these results are doubtful; see the notes after them.", "values": {"filled_shells": {"Ir 5d": {"electrons_per_atom": 8.5, "centre_eV": -2.99, "lower_mark_eV": -5.7, "upper_mark_eV": -1.3}, "Zn 3d": {"electrons_per_atom": 10.0, "centre_eV": -7.61, "lower_mark_eV": -8.1, "upper_mark_eV": -7.0}, "Ga 4s": {"electrons_per_atom": 1.4, "centre_eV": -7.06, "lower_mark_eV": -9.8, "upper_mark_eV": -1.9}, "Ga 4p": {"electrons_per_atom": 2.5, "centre_eV": -4.35, "lower_mark_eV": -8.1, "upper_mark_eV": -1.0}}, "states_at_the_fermi_level_per_eV_per_atom": 0.27, "mean_states_per_eV_per_atom_in_ranges_from_the_fermi_level": {"−1.5 to 0 eV": 0.33, "−0.3 to 0 eV": 0.27, "0 to 0.3 eV": 0.3, "0 to 1.5 eV": 0.34}, "shares_at_the_fermi_level_percent": {"Ir 5d": 35, "Ga 4p": 12, "Ga 4s": 3, "Zn 3d": 2, "the rest": 49}, "states_at_the_fermi_level_per_eV_per_atom_of_its_element": {"Ir 5d": 0.38, "Zn 3d": 0.007, "Ga 4s": 0.07, "Ga 4p": 0.25}}, "structure": {"cell": {"a": 4.102, "b": 7.728, "c": 7.859}, "sites": [["Ir", "4i", 0, 0, 0.3197], ["Zn", "2a", 0, 0, 0], ["Zn", "8l", 0, 0.3322, 0.3173], ["Ga", "2d", 0.5, 0, 0.5]], "relaxed_in": "r²SCAN", "starting_structure": "a calculated one from the Alexandria database"}, "ground_state": {"method": "r²SCAN", "program": "our DFT code", "energy_above_hull_meV_per_atom": 75, "magnetic_order": "none"}, "notes_on_the_results": {"notes": ["Within 1.5 eV of the Fermi level the density of states, per eV and atom and averaged over about 0.1 eV, is highest (0.51) at the lower end of that range. Within 1.5 eV of the Fermi level it is lowest (0.20) at −0.60 eV.", "The rest of the states lies in shells that aren't named, such as most elements' outer s, or in no orbital, as between the atoms. At the Fermi level it is so large that the named shells are a poor description. Most metals' empty p shells aren't projected on, so their neighbours' counts and shares take in part of that weight."]}, "run_times": {"this_property": ["Our DFT code, r²SCAN single point with density of states (8 atoms, 10×10×10 k-mesh, 18×18×18 k-mesh for the density of states): 40 s on 16 vCPUs (AMD EPYC)."]}}